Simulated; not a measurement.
{"material": "amorphous Si₉₂Al₈ oxide", "nominal_atomic_percent": {"Al": 2.7, "O": 66.22, "Si": 31.08}, "how_its_cells_were_made": "The learned potential PET-MAD-S 1.6 cooled 6 melts of about 100 atoms (starting temperature 4400 to 4500 K) at 96 to 99 K/ps, with its pressure corrected to DFT's, to 45% of their starting temperature, and then to 300 K in a few ps. VASP, in r²SCAN+rVV10 without spin, then relaxed each glass's atoms and volume at 0 K. Springs kept the hot anions from pairing. So fast a quench leaves more disorder than a real glass has, and the composition may really crystallise or unmix.", "cell": "Number 5 of 6. One cell's values scatter about the glass's.", "atoms_in_the_cell": {"Al": 4, "O": 66, "Si": 30}, "structure": {"method": "A learned potential's quench, last relaxed in r²SCAN+rVV10 by our DFT code.", "cubic_cell_side_angstrom": 11.562, "positions_angstrom": {"Al": [[8.15, 4.62, 2.27], [10.58, 4.11, 8.47], [8.43, 1.31, 7.6], [4.91, 6.46, 11.18]], "O": [[8.28, 6.39, 1.52], [4.09, 9.61, 6.47], [7.56, 10.89, 3.85], [0.72, 3.52, 0.68], [1.11, 4.28, 5.2], [9.5, 5.41, 8.19], [8.35, 6.51, 10.42], [2.53, 1.0, 9.33], [5.2, 3.44, 5.95], [4.7, 0.47, 0.42], [1.26, 10.37, 10.03], [6.49, 2.25, 11.28], [8.47, 0.6, 9.13], [3.0, 4.93, 6.79], [4.69, 3.86, 8.5], [8.44, 5.55, 3.75], [8.32, 8.72, 0.45], [3.57, 6.28, 0.62], [1.26, 7.09, 1.51], [6.73, 1.95, 4.15], [9.82, 0.15, 6.71], [10.76, 5.77, 0.62], [10.81, 4.0, 10.17], [8.34, 9.53, 9.37], [9.9, 9.98, 4.72], [7.0, 0.81, 1.78], [6.63, 4.13, 1.67], [9.91, 2.45, 7.68], [4.85, 6.43, 9.43], [4.66, 1.0, 5.36], [2.27, 8.1, 10.84], [3.61, 9.49, 9.1], [0.11, 0.54, 8.4], [6.07, 9.4, 8.14], [0.86, 6.65, 6.46], [1.35, 5.63, 10.83], [4.31, 2.98, 1.01], [3.18, 2.3, 7.19], [10.87, 9.01, 6.94], [4.12, 1.06, 2.83], [11.09, 1.39, 1.64], [6.19, 7.35, 0.23], [2.29, 2.05, 4.37], [7.0, 11.17, 10.99], [8.2, 8.31, 3.54], [4.65, 0.1, 8.07], [9.55, 10.18, 2.18], [9.64, 10.79, 11.17], [7.77, 7.37, 7.99], [2.19, 1.36, 1.1], [2.3, 11.39, 6.98], [10.88, 8.52, 0.57], [9.12, 1.3, 3.38], [11.28, 2.77, 3.75], [0.39, 1.24, 10.82], [9.39, 3.48, 1.98], [1.37, 8.33, 8.37], [1.59, 9.09, 5.8], [2.83, 10.98, 4.46], [7.02, 1.61, 6.7], [5.53, 4.66, 10.92], [0.55, 4.32, 7.73], [7.03, 4.96, 8.73], [8.29, 9.65, 6.77], [0.36, 1.79, 6.04], [10.44, 7.2, 2.81]], "Si": [[0.89, 2.73, 4.82], [8.37, 10.95, 10.16], [1.08, 0.37, 9.69], [9.78, 10.03, 6.31], [0.09, 4.7, 11.31], [10.2, 2.27, 2.66], [5.94, 2.01, 5.57], [10.99, 1.28, 7.2], [5.52, 4.98, 9.26], [3.22, 0.85, 7.88], [4.0, 3.68, 7.05], [6.31, 0.74, 0.32], [2.71, 10.24, 5.89], [8.22, 6.07, 8.84], [7.76, 7.24, 0.17], [7.6, 8.96, 8.07], [4.62, 10.02, 7.95], [9.66, 9.58, 0.69], [8.85, 6.92, 3.05], [3.45, 0.91, 4.27], [0.76, 8.22, 6.89], [8.77, 9.84, 3.56], [5.77, 3.48, 0.5], [0.72, 1.91, 0.68], [2.13, 6.75, 0.17], [1.37, 5.09, 6.59], [11.22, 7.14, 1.39], [2.13, 9.07, 9.58], [3.78, 1.48, 1.31], [7.57, 0.86, 3.28]]}}, "density": {"method": "The volume that VASP's r²SCAN+rVV10 gave after the learned potential's quench.", "known_error": "It was 4% from the measured density (root mean square) in 45 oxide glasses and dense films.", "g_per_cm3": 2.16}, "thermal_conductivity": {"method": "Calculated by the harmonic theory of Allen and Feldman, in r²SCAN+rVV10 without spin, by our plane-wave PAW DFT code. That relaxed the cell's atoms again at its volume, to 0.003 eV/Å, and found its force constants by perturbation theory, at 500 eV and Γ. They were interpolated to 4×4×4 wavevectors, with the long-ranged forces of the Born charges. A mode's diffusivity sums its couplings to the others by the heat flux, and we gave that sum's delta function a Gaussian's standard deviation of 1.5 meV, which is four spacings of the lower half of the modes. The modes have Bose–Einstein statistics, and the structure is frozen at every temperature. Anharmonicity, the long free paths of sound waves, any electrons' heat and a film's interfaces are left out.", "known_error": "It usually reads low, and it failed its check on films. For about 55 bulk oxide glasses at room temperature, it gave a median 0.8 of the measured value, and 0.65 to 1.1 for eight in ten. About a quarter of those were measured as diffusivities, which we multiplied by our own heat capacities. For 19 oxide and nitride films the median was 0.8 too, but that range was 0.5 to 1.6, and it predicted the changes between one laboratory's films no better than assuming none. In–Zn and In–Ga–Zn oxides read 0.45 to 0.75, and no oxide of Hf or Zr could be checked. Other temperatures are nearly unchecked, and the cold values can be much lower still, as Si₃N₄'s was at 100 K.", "at_300_k_w_per_m_k": 0.874, "along_x_y_and_z_at_300_k_w_per_m_k": [1.0, 0.873, 0.75], "by_temperature_w_per_m_k": {"100 K": 0.433, "150 K": 0.604, "200 K": 0.723, "250 K": 0.809, "300 K": 0.874, "400 K": 0.965, "500 K": 1.02, "600 K": 1.06}}, "dielectric_response": {"method": "Perturbation theory in r²SCAN+rVV10 by our DFT code, on a shifted 2×2×2 mesh, with the ions' part from the harmonic modes at Γ. One soft mode can dominate that part in a cell.", "known_error": "These weren't themselves checked against measurements. In 356 oxide cells both constants were a median 2% above those of a method in VASP, whose static constant erred by about 25% against measured oxides. That one was 1.6 to 1.8 times too high for five of nine films with much La or Zr, and only 0.4 to 0.6 of the four highest measured constants, those of Nb₂O₅, SrTa₂O₆, LaLuO₃ and a bismuth borate.", "electronic_dielectric_constant": 2.11, "static_dielectric_constant": 3.78, "mean_born_charges_e": {"Al": 2.59, "O": -1.59, "Si": 3.16}}, "run_times": ["r²SCAN+rVV10 relaxation, perturbation theory with a field and Allen–Feldman sums in our DFT code (100 atoms): 496 s on 16 vCPUs (AMD EPYC)."]}